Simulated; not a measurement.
{"title": "The residual resistivity of amorphous Co50Ta50", "composition, at.%": {"Co": 50.0, "Ta": 50.0}, "series": ["The residual resistivity of amorphous Co–Ta"], "method": "The Kubo–Greenwood formula, summed by our own script on the levels and velocities of plane-wave PAW DFT in VASP 6.6.1, in PBEsol, r²SCAN and LDA, all on structures that PBEsol relaxed at 400 eV on 2×2×2 k-points. Each method has one self-consistent run on each cell, on 8 other inequivalent k-points, at 400 eV, with a Gaussian smearing of 0.1 eV and the PBE PAW datasets Co and Ta. The moments are collinear and began parallel, but were free to turn over, and no other magnetic order was tried. Each spin's resistivity is fitted alone, and the two are combined in parallel, as if no spin flipped. PBEsol comes first, since r²SCAN tends to overestimate metals' moments. Since weak moments are easily lost, each run's charge first settled without spin, and moments of 0.8 μB on each Co then had 20 steps of plain mixing, before Pulay's. The atoms' relaxation lacked that care, and may have had smaller moments or none. A periodic cell conducts perfectly by itself, so each one's conductivity, as a mean over directions, was summed with an added scattering rate η of 0.1 to 0.5 eV (a Lorentzian's half width), and fitted to 1/(ρ + aη) + cη. The result is the cells' mean ρ, and the extrapolation is our own. The atoms are at rest, so it leaves out phonons, as well as grain boundaries, surfaces, spin–orbit coupling and localisation beyond the cell.", "structures found by": "Three glasses of 140 atoms in a cube were quenched on the learned potential PET-MAD-XS, which has no spin, with every mass set to 40 u. Each random packing was held at 4200 K for 4 ps, cooled to 1260 K at a fixed volume, in 20 ps, and then further at zero pressure. The learned potential PET-MAD relaxed its atoms, and PBEsol then relaxed those and its volume. That is a far faster quench than any real one, and a deposited film may be less dense, differently ordered, partly crystalline or of several phases.", "our tests": "We haven't tested the size of the glass's cell, or the speed of its quench.", "lab check": "This method missed its lab check on glasses. r²SCAN (or PBEsol, for one with moments) was off by a factor of 1.5 on average, where our limit for passing is 1.35, against the measured resistivities of 14 amorphous alloys of transition metals with Si, Al or N. It was too low for 12 of them, and sevenfold too low for the richest in Si. It also put two of Ti with Si in the wrong order, among three pairs that differ only in composition. All were of two elements, only one had N, and none had Cu, Ru, Rh, Ir, B, C, O or two transition metals.", "doubts": ["Its moments began parallel, and its electrons' spins never flip. Unaligned moments or spin–orbit coupling could raise the value. r²SCAN tends to overestimate metals' moments."], "results": {"PBEsol": {"the residual resistivity, in µΩ·cm": 143, "the same from each cell alone, µΩ·cm": [136, 146, 146], "the same from η of 0.2 to 0.6 eV, µΩ·cm": 142, "the same for each spin alone, along the starting moments and against them, as a mean over the cells with spin, µΩ·cm": [280, 290], "states at the Fermi level, per eV and atom": 0.98, "mean and largest size of an atom's moment, μB": [0.01, 0.54]}, "r²SCAN": {"the residual resistivity, in µΩ·cm": 163, "the same from each cell alone, µΩ·cm": [157, 164, 167], "the same from η of 0.2 to 0.6 eV, µΩ·cm": 160, "the same for each spin alone, along the starting moments and against them, as a mean over the cells with spin, µΩ·cm": [310, 340], "states at the Fermi level, per eV and atom": 0.83, "mean and largest size of an atom's moment, μB": [0.26, 1.58], "each cell's net moment and the sum of its atoms' moments' sizes, μB": [[21.0, 32.6], [25.7, 41.8], [22.0, 35.6]]}, "LDA": {"the residual resistivity, in µΩ·cm": 139, "the same from each cell alone, µΩ·cm": [133, 142, 142], "the same from η of 0.2 to 0.6 eV, µΩ·cm": 138, "the same for each spin alone, along the starting moments and against them, as a mean over the cells with spin, µΩ·cm": [280, 280], "states at the Fermi level, per eV and atom": 0.99, "mean and largest size of an atom's moment, μB": [0.0, 0.12], "each cell's net moment and the sum of its atoms' moments' sizes, μB": [[0.0, 0.0], [0.0, 0.0]]}}, "the methods' range, as % of their mean": 16, "each element's rough share of the states at the Fermi level within the atoms' spheres, in PBEsol, %": {"Co": 58, "Ta": 42}, "the relaxed cells, in PBEsol": {"density, g/cm³": 14.4, "shortest and typical distance from an atom of the first element to the nearest of the second, Å": {"Co–Co": [2.21, 2.39], "Co–Ta": [2.22, 2.42], "Ta–Ta": [2.61, 2.82]}}, "the first cell": {"vectors, Å": [[12.467, 0.0, 0.0], [0.0, 12.467, 0.0], [0.0, 0.0, 12.467]], "atoms, Å": [["Co", 2.59, 8.85, 1.24], ["Co", 4.07, 6.29, 9.44], ["Co", 0.89, 0.28, 0.2], ["Co", 2.94, 4.72, 5.21], ["Co", 3.79, 2.84, 11.54], ["Co", 1.07, 3.74, 8.72], ["Co", 9.57, 1.93, 7.25], ["Co", 1.17, 7.74, 3.27], ["Co", 9.61, 6.59, 11.82], ["Co", 4.49, 1.57, 7.01], ["Co", 0.35, 8.76, 12.16], ["Co", 4.14, 9.18, 11.86], ["Co", 6.07, 2.78, 8.27], ["Co", 11.72, 6.5, 4.46], ["Co", 9.32, 5.9, 3.79], ["Co", 5.76, 6.23, 1.2], ["Co", 1.45, 2.59, 12.15], ["Co", 5.92, 9.93, 6.94], ["Co", 11.33, 2.64, 5.82], ["Co", 8.26, 10.72, 7.18], ["Co", 2.59, 0.73, 5.31], ["Co", 11.82, 11.27, 4.34], ["Co", 0.75, 11.97, 9.66], ["Co", 10.67, 7.01, 9.47], ["Co", 8.71, 10.06, 9.52], ["Co", 5.42, 10.83, 3.19], ["Co", 11.47, 11.88, 1.92], ["Co", 11.34, 4.0, 3.72], ["Co", 0.99, 2.93, 2.24], ["Co", 9.9, 7.44, 5.79], ["Co", 9.74, 0.71, 0.71], ["Co", 6.64, 10.92, 1.04], ["Co", 7.4, 4.73, 2.36], ["Co", 3.69, 6.86, 0.23], ["Co", 3.67, 0.05, 3.32], ["Co", 10.14, 2.34, 9.43], ["Co", 8.05, 7.22, 10.27], ["Co", 8.98, 6.26, 1.54], ["Co", 6.9, 2.61, 3.29], ["Co", 4.98, 5.02, 11.47], ["Co", 0.46, 4.69, 5.96], ["Co", 7.81, 8.68, 5.79], ["Co", 0.26, 0.59, 5.65], ["Co", 10.55, 8.19, 0.91], ["Co", 9.5, 11.7, 11.18], ["Co", 3.08, 0.55, 11.86], ["Co", 6.57, 0.6, 4.54], ["Co", 3.31, 3.84, 3.02], ["Co", 9.07, 6.31, 7.91], ["Co", 6.42, 2.72, 5.73], ["Co", 2.42, 7.78, 8.26], ["Co", 1.55, 11.0, 5.4], ["Co", 10.39, 4.51, 0.12], ["Co", 4.73, 6.47, 5.23], ["Co", 7.78, 4.48, 4.81], ["Co", 4.78, 11.74, 7.89], ["Co", 7.4, 9.41, 2.85], ["Co", 2.02, 10.09, 8.83], ["Co", 7.48, 2.33, 0.89], ["Co", 11.09, 10.77, 9.56], ["Co", 9.75, 10.94, 3.4], ["Co", 3.24, 11.89, 9.75], ["Co", 0.39, 4.64, 0.6], ["Co", 0.47, 6.09, 9.31], ["Co", 7.87, 1.46, 9.42], ["Co", 1.18, 10.7, 1.3], ["Co", 0.77, 8.92, 7.04], ["Co", 9.93, 9.97, 5.57], ["Co", 7.05, 9.61, 11.24], ["Co", 5.25, 1.31, 12.39], ["Ta", 9.14, 10.58, 1.04], ["Ta", 10.16, 4.97, 5.78], ["Ta", 7.55, 10.87, 4.83], ["Ta", 4.4, 9.44, 9.34], ["Ta", 5.0, 1.04, 9.68], ["Ta", 7.07, 0.64, 7.0], ["Ta", 2.09, 4.97, 10.83], ["Ta", 2.4, 7.74, 10.8], ["Ta", 5.15, 8.85, 1.65], ["Ta", 4.81, 7.41, 7.38], ["Ta", 12.05, 8.89, 5.06], ["Ta", 5.44, 4.65, 3.89], ["Ta", 9.29, 2.55, 11.67], ["Ta", 10.1, 8.9, 7.81], ["Ta", 5.11, 11.3, 11.55], ["Ta", 7.32, 6.33, 6.19], ["Ta", 3.07, 1.77, 1.6], ["Ta", 2.44, 2.76, 6.96], ["Ta", 8.51, 0.44, 2.73], ["Ta", 1.18, 5.23, 3.43], ["Ta", 10.07, 12.45, 5.77], ["Ta", 3.51, 11.33, 1.28], ["Ta", 6.56, 5.55, 9.04], ["Ta", 5.7, 7.37, 11.14], ["Ta", 12.12, 1.47, 7.88], ["Ta", 7.57, 5.14, 12.27], ["Ta", 1.2, 12.47, 3.05], ["Ta", 8.08, 3.74, 7.56], ["Ta", 9.53, 12.29, 8.62], ["Ta", 5.8, 0.64, 2.11], ["Ta", 4.96, 4.4, 6.72], ["Ta", 2.34, 5.5, 7.68], ["Ta", 3.19, 9.72, 6.69], ["Ta", 11.54, 0.87, 10.75], ["Ta", 6.53, 3.05, 10.82], ["Ta", 12.15, 11.03, 7.31], ["Ta", 8.83, 2.35, 4.91], ["Ta", 6.75, 11.31, 9.23], ["Ta", 4.34, 2.16, 4.49], ["Ta", 2.21, 7.26, 5.41], ["Ta", 0.08, 8.86, 9.58], ["Ta", 5.44, 3.55, 1.16], ["Ta", 9.23, 4.86, 10.04], ["Ta", 9.43, 3.47, 2.16], ["Ta", 11.74, 2.14, 0.87], ["Ta", 11.95, 6.53, 11.47], ["Ta", 5.19, 8.83, 4.73], ["Ta", 3.67, 6.81, 2.86], ["Ta", 11.2, 4.27, 8.14], ["Ta", 7.24, 8.46, 8.4], ["Ta", 1.18, 2.63, 4.53], ["Ta", 7.84, 8.08, 0.59], ["Ta", 11.69, 10.93, 12.1], ["Ta", 11.25, 6.03, 2.08], ["Ta", 12.04, 9.41, 2.31], ["Ta", 1.93, 1.76, 9.91], ["Ta", 1.36, 6.84, 0.99], ["Ta", 2.04, 10.55, 11.37], ["Ta", 11.99, 3.64, 10.78], ["Ta", 11.13, 1.36, 3.5], ["Ta", 2.91, 4.51, 0.86], ["Ta", 9.56, 8.38, 3.4], ["Ta", 7.47, 0.27, 11.88], ["Ta", 12.04, 6.83, 7.16], ["Ta", 2.68, 9.78, 3.63], ["Ta", 6.91, 7.01, 3.29], ["Ta", 4.06, 3.73, 9.29], ["Ta", 4.7, 11.72, 5.47], ["Ta", 2.29, 12.38, 7.55], ["Ta", 9.96, 8.89, 11.09]]}, "run_times": ["melting and quenching, on the learned potential PET-MAD-XS, 3 runs (140 atoms): 969 to 1,460 s each on 4 vCPUs (AMD EPYC).", "relaxations with the learned potential PET-MAD, and not DFT, 3 runs (140 atoms): 45 to 77 s each on 4 vCPUs (AMD EPYC).", "PBEsol test for moments, in VASP, 3 runs (140 atoms): 1,145 to 1,602 s each on 32 vCPUs (AMD EPYC, Intel Xeon).", "PBEsol relaxation, in VASP, 11 runs (140 atoms): 822 to 4,757 s each on 32 vCPUs (AMD EPYC, Intel Xeon).", "r²SCAN single point with optical matrix elements, in VASP, 3 runs (140 atoms): 5,304 to 10,005 s each on 32 vCPUs (AMD EPYC).", "PBEsol single point with optical matrix elements, in VASP, 3 runs (140 atoms): 2,777 to 3,551 s each on 32 vCPUs (AMD EPYC).", "LDA single point with optical matrix elements, in VASP, 3 runs (140 atoms): 4,202 to 5,158 s each on 32 vCPUs (AMD EPYC, Intel Xeon)."]}